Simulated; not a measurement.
{"formula": "BaGe2O5", "space_group": "Cmce", "property": "Seebeck coefficient against doping and temperature", "of": {"carriers": "holes"}, "method": {"name": "Boltzmann equation at a constant relaxation time, on r²SCAN's bands with spin–orbit coupling", "program": "The DFT code and BoltzTraP2 26.3.1", "known_error": "In our only tests with gaps over 1 eV in r²SCAN, on three oxides and TiCoSb, whose gaps reach 2.2 eV, it fell short of all 14 measured coefficients, typically by a third. Our checks add no k-points between the lines that a note describes, so a value can occasionally be off by several times what they show, above all where many bands cross near an edge, as in a supercell."}, "notes": ["Each mass is that of one parabolic band with as many holes and the same conductivity or Seebeck coefficient.", "While one sign of carrier conducts, the coefficient depends on how the relaxation time changes with energy, and not on its length. The second set of values has scattering in proportion to the density of states, which in doped crystals missed measurements by more, nearly always falling short, and sometimes had the wrong sign.", "Doping only moves the Fermi level in the static crystal's bands, which is crude at 10²¹ per cm³. Phonon drag and polarons are left out, and whether the crystal can be so doped or so heated isn't calculated.", "The remaining notes are on the crystal's structure and ground state.", "The measured crystal that matches it was made under high pressure, and may be only metastable at normal pressure.", "The gap in r²SCAN is typically 20 to 30% too narrow, by our tests."], "caution": "Some of these results are doubtful; see the notes after them.", "structure": {"cell": {"a": 5.546, "b": 9.874, "c": 14.359}, "sites": [["Ba", "8f", 0, 0.1629, 0.0806], ["Ge", "8f", 0, -0.0041, 0.359], ["Ge", "8f", 0, 0.1721, 0.8176], ["O", "8e", 0.25, 0.2536, 0.25], ["O", "8f", 0, -0.0055, 0.2386], ["O", "8f", 0, 0.1676, 0.3989], ["O", "16g", 0.2437, 0.0903, 0.9063]], "relaxed_in": "r²SCAN", "starting_structure": "a measured one from the Crystallography Open Database"}, "values": {"net_doping_per_cm3": [1e+18, 1e+19, 1e+20, 1e+21], "seebeck_coefficient_microvolt_per_K": {"300 K": [673, 475, 278, 92], "600 K": [738, 539, 341, 147], "900 K": [781, 583, 385, 192]}, "seebeck_coefficient_with_scattering_by_density_of_states_microvolt_per_K": {"300 K": [637, 439, 246, 75], "600 K": [712, 514, 316, 125], "900 K": [750, 552, 354, 158]}, "seebeck_coefficient_by_axis_microvolt_per_K": {"a": {"300 K": [674, 476, 279, 93], "600 K": [736, 537, 339, 143], "900 K": [772, 573, 375, 178]}, "b": {"300 K": [684, 486, 289, 96], "600 K": [764, 565, 368, 184], "900 K": [843, 645, 448, 264]}, "c": {"300 K": [593, 395, 196, 8], "600 K": [665, 466, 269, 89], "900 K": [null, null, null, null]}}, "conductivity_over_relaxation_time_1e18_per_ohm_m_s": {"300 K": [0.011, 0.11, 1.1, 9.2], "600 K": [0.0087, 0.087, 0.86, 7.6], "900 K": [0.0072, 0.072, 0.71, 6.5]}, "conductivity_over_relaxation_time_by_axis_1e18_per_ohm_m_s": {"a": {"300 K": [0.029, 0.28, 2.8, 24], "600 K": [0.023, 0.23, 2.3, 20], "900 K": [0.018, 0.18, 1.8, 16]}, "b": {"300 K": [0.0032, 0.032, 0.32, 2.9], "600 K": [0.0028, 0.028, 0.28, 2.6], "900 K": [0.0029, 0.029, 0.29, 2.9]}, "c": {"300 K": [0.00086, 0.0085, 0.075, 0.26], "600 K": [0.00036, 0.0036, 0.034, 0.19], "900 K": [null, null, null, null]}}, "fermi_level_below_the_valence_band_top_eV": {"300 K": [-0.14, -0.08, -0.02, 0.07], "600 K": [-0.34, -0.22, -0.1, 0.05], "900 K": [-0.55, -0.37, -0.19, 0.01]}, "conductivity_mass_in_electron_masses": {"300 K": [2.6, 2.6, 2.6, 3.1], "600 K": [3.2, 3.2, 3.3, 3.7], "900 K": [3.9, 3.9, 4.0, 4.3]}, "seebeck_mass_in_electron_masses": {"300 K": [4.0, 4.0, 4.0, 3.3], "600 K": [3.3, 3.3, 3.3, 3.0], "900 K": [3.1, 3.1, 3.1, 3.0]}, "highest_power_factor_over_relaxation_time_1e10_W_per_m_K2_s": {"300 K": 11, "600 K": 17, "900 K": 24}, "doping_at_that_power_factor_per_cm3": {"300 K": 4e+20, "600 K": 7e+20, "900 K": 1e+21}, "seebeck_coefficient_at_that_power_factor_microvolt_per_K": {"300 K": 173, "600 K": 182, "900 K": 192}, "gap_of_these_bands_eV": 2.77}, "ground_state": {"method": "r²SCAN", "program": "dft", "energy_above_hull_meV_per_atom": 29, "magnetic_order": "none"}, "notes_on_the_results": {"notes": ["The bands have a gap of 2.77 eV, against a gap of 2.77 eV without spin–orbit coupling.", "The sums count the calculated bands' states within 1.2 eV of the band edges, with BoltzTraP2's limit on the Fermi function's argument (fd._FD_XMAX) set to 60. For the second set, our script finds the mean squared velocity at each energy in bins of 0.005 meV, on up to eight randomly shifted k-meshes.", "BoltzTraP2 interpolated the bands from 161 k-points that symmetry leaves distinct, and misses further points near the edges by about 1 meV. The crystal's lattice planes lie up to 14.4 Å apart, so each k-point near a band edge was put on a line of 12 across the zone, at right angles to those planes. As a check, the sums were repeated with lines of half as many, and with a Fourier series that is smoother from one line to the next, each time with other random shifts. That changes the given tables of Seebeck coefficients and conductivities by 5% or less, with a coefficient's size taken as at least 86 μV/K and at most 500. Any that it changes by over 5%, or doesn't give, is null, as is an axis's coefficient wherever its conductivity is. So is any mass or power factor that rests on one, or itself changes by over 10%, or whose best doping isn't settled.", "The values without an axis are for grains of all orientations side by side. It can conduct under 5% as well along c as it does at best, so the coefficient there is of little use.", "The highest power factor is sought among the dopings of 10¹⁷ to 10²¹ per cm³ that give the coefficient the carriers' own sign, and leave the Fermi level within 0.5 eV of the gap. At 900 K it is still rising at one of those limits."]}, "run_times": {"this_property": ["r²SCAN+SOC single point with band energies, 4 runs (32 atoms, 32 k-points): from 34 s (bands at 15 k-points) to 6.0 min (bands at 96 k-points) on 16 vCPUs, summing to 8.6 min.", "BoltzTraP2, band interpolation and Boltzmann transport, 3 runs (32 atoms, 16 bands): from 11 s to 12 s (both of those: 161 irreducible k-points) on 4 vCPUs (AMD EPYC), summing to 34 s.", "Together these used 2.3 vCPU-hours."]}}